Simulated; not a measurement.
{"property": "hyperfine couplings of a paramagnetic defect, as ESR and ENDOR would see them", "host": "rutile SnO₂", "formula": "SnO2", "defect": "Zn on a site of Sn", "symbol": "Zn_Sn", "charge": -1, "spin_S": "1/2", "method": "Every coupling is calculated by DFT, and not measured, in the plane-wave PAW program VASP 6.6.1 (a patched build), with the tensors as in Szász, Hornos, Marsman and Gali (Phys. Rev. B 88, 075202). Each is under its method's name: the screened hybrid HSE06; DD-PBE0, an unscreened hybrid with a share of 1/ε∞ = 0.243 of exact exchange (with ε∞ from r²SCAN in our DFT code); the meta-GGA r²SCAN; or the GGA PBEsol. With less exact exchange a trapped carrier tends to spread further. The cell has 120 sites, on r²SCAN's lattice from our DFT code, with the Γ point alone, a cutoff of 400 eV and the PAW files O, Sn_d_GW and Zn_GW. The starting structure and the spin came from an earlier search over sites, shapes and spins, in r²SCAN and HSE06 in our DFT code. HSE06 relaxed it at that spin, aiming at forces under 0.05 eV/Å. Each method was then made self-consistent at that one structure and spin, from HSE06's orbitals. The contact term includes VASP's perturbative term for the core's polarisation at O, which VASP finds with a GGA's potential in every method. It leaves out the frozen core's polarisation at Sn and Zn. The calculation is scalar-relativistic, with no spin–orbit coupling, and so has no g shift and no orbital term. It has no vibrations either. Nuclear spins, moments and abundances are from EasySpin's table, after Stone (IAEA INDC(NDS)-0658 and 0650). For Zn the quadrupole moment is from Stone's later table (INDC(NDS)-0833).", "lab_check": "For nuclei other than transition-metal guests' own, the method passed its check against 73 measured couplings of 45 centres: HSE06's median error in a coupling's size was 7%, with 65 within 30%. DD-PBE0's was 7%, r²SCAN's 10% and PBEsol's 19%. HSE06's median error in 16 measured quadrupole couplings' sizes was 8%, and 58 of 71 centres had the point group of their source's model. Signs weren't checked, and many of the measured values were read from abstracts or from others' tables. Another 8 measured centres have no finished calculation.", "known_error": "In tests in HSE06 on a few centres, the largest coupling of the atom with the most spin changed by up to 7% in a cell twice as large (5 centres, in SiC, AlN, Si₃N₄ and HfO₂), by up to 3% with a higher cutoff and finer grids (9 centres), and by under 1% when relaxed further (10). In the first two of those tests, weaker couplings changed by up to 11% and 6%. All of those were at the Γ point. For five more centres in smaller cells of InGaZnO₄, In₂O₃ and ZnO, three of them at a mean-value point, the higher cutoff and finer grids changed none by over 4%. In narrower gaps the spin reaches further, and the errors are larger: for Se⁺ in Si, in PBEsol, 512 sites on a mesh changed the nearest Si's coupling by about 20%, and a weaker one by over a factor of two. Each PAW file was tested on a few small radicals or free ions, against all-electron X2C in PySCF in the same functional, with the coupling's operator by our own code. Each isotope below has VASP's error in a for the worst test with s-like spin, and for the worst with pure p or d spin, whose a comes from polarisation alone, where there was such a test. Those errors are percentages of the all-electron HSE06 value, and a positive one lies on the side away from zero. With p or d spin, much of r²SCAN's and PBEsol's difference from HSE06 in a is this error in the core's treatment, so b and the atoms' spins compare the functionals more fairly. The field gradients weren't tested in that way. Quadrupole couplings of B, Zn, Ga, Ge and In may be somewhat off. Searching 61 defects again, with three times the random moves, found a lower state at 7 of their 183 stable charges (4%).", "definitions": "Couplings are for H = S·A·I, with the state's whole spin S, and include the sign of the isotope's magnetic moment. The isotropic part a is the contact term. The axial part b is half of the dipolar principal value of largest size, so an axial tensor has a + 2b along its axis and a − b across it. At g = 2, 28.0 MHz splits a line by 1 mT. Vzz is the electric field gradient's principal value of largest size, and η is |Vxx − Vyy|/|Vzz|. In the methods other than HSE06, b and Vzz are from the principal values whose axes lie nearest to HSE06's. An atom's spin is the net spin, in electrons, of all the space that is nearer to it than to any other atom, so a vacancy's is shared among its neighbours. The parts by angular momentum are those within its PAW sphere, which misses much of a diffuse orbital and can take in some of a neighbour's. Places are in Å from the defect's middle. They and the axes are in the Cartesian frame of the primitive cell below. A small v is a vacancy.", "structure_in_HSE06": {"in_words": "One Zn lies on a 6-fold site of Sn, with 6 O at 2.01 to 2.28 Å.", "atoms_as_element_x_y_z_spin": ["Zn 0.00 0.00 0.00 0.00", "O 0.86 0.86 1.60 0.00", "O 0.84 0.84 -1.72 0.00", "O 1.36 -1.58 -0.09 0.01", "O -1.59 1.35 -0.10 0.01", "O -1.03 -1.03 1.56 0.00", "O -1.06 -1.05 -1.72 0.92"]}, "spin_on_all_atoms_by_element": {"HSE06": {"O": 1.02, "Sn": -0.01, "Zn": 0.0}, "DD-PBE0": {"O": 1.02, "Sn": -0.01, "Zn": 0.0}, "r²SCAN": {"O": 1.02, "Sn": -0.02, "Zn": 0.0}, "PBEsol": {"O": 1.03, "Sn": -0.03, "Zn": 0.0}}, "isotopes": {"⁶⁷Zn": {"I": "5/2", "γ/2π_MHz/T": 2.669, "Q_barn": 0.122, "natural_abundance_percent": 4.1, "tests_on_radicals": {"with s-like spin": {"all_electron_a_in_HSE06_MHz": 577, "VASP's_error_percent": {"HSE06": -2, "r²SCAN": -1, "PBEsol": 0}}, "VASP's_error_in_b_in_HSE06_percent": 3}}, "¹⁷O": {"I": "5/2", "γ/2π_MHz/T": -5.774, "Q_barn": -0.0256, "natural_abundance_percent": 0.038, "tests_on_radicals": {"with s-like spin": {"all_electron_a_in_HSE06_MHz": -275, "VASP's_error_percent": {"HSE06": 3, "r²SCAN": 15, "PBEsol": 6}}, "with pure p spin": {"all_electron_a_in_HSE06_MHz": -58.8, "VASP's_error_percent": {"HSE06": 5, "r²SCAN": 69, "PBEsol": 19}}, "VASP's_error_in_b_in_HSE06_percent": 2}}, "¹¹⁹Sn": {"I": "1/2", "γ/2π_MHz/T": -15.966, "natural_abundance_percent": 8.59, "tests_on_radicals": {"with s-like spin": {"all_electron_a_in_HSE06_MHz": -4108, "VASP's_error_percent": {"HSE06": -2, "r²SCAN": -3, "PBEsol": 4}}, "with pure p spin": {"all_electron_a_in_HSE06_MHz": -1134, "VASP's_error_percent": {"HSE06": -9, "r²SCAN": -22, "PBEsol": 8}}, "VASP's_error_in_b_in_HSE06_percent": 0}}}, "about_the_shells": "No symmetry was imposed on the runs. The approximate point group has those of the crystal's operations that keep the nearby atoms within 0.07 Å (0.2 Å in a flexible network, if its bonds match), and the main spins and their couplings within 15%, in HSE06 or on a mesh if one was run. Spins and tensors are averaged over it, since the supercell and its k-point often have less symmetry than the defect. Where they split like nuclei by more than that, the group found is too low. A shell is the nuclei of one element that lie about as far from the defect's middle and whose principal values match within about 5% of the largest, by symmetry or by chance. Its values are their mean, and its place, neighbours and axis are those of one of them. Only the defect's own atoms, those with the most spin and the most strongly coupled are given, and none that lies nearly as close to the defect's image in the next cell. The values are for one frozen structure, whose spin can be gathered on fewer atoms than ESR finds. A real centre that hops or tunnels between like distortions shows their average, and one on another of the host's sites may differ.", "approximate_point_group": "Cs", "shells": [{"nucleus": "⁶⁷Zn", "count": 1, "role": "the defect's own", "place_Å": "0.00 0.00 0.00", "from_the_nearest_atom_with_the_most_spin_Å": 2.28, "neighbours": "6 O at 2.01 to 2.28 Å", "spin_on_each_atom": {"HSE06": -0.003, "DD-PBE0": -0.003, "r²SCAN": -0.002, "PBEsol": -0.004}, "spin_in_its_sphere_in_HSE06": {"s": -0.001, "p": -0.002, "d": 0.001}, "isotropic_a_MHz": {"HSE06": -4.56, "DD-PBE0": -4.53, "r²SCAN": -5.8, "PBEsol": -6.74}, "axial_b_MHz": {"HSE06": -0.2, "DD-PBE0": -0.2, "r²SCAN": -0.22, "PBEsol": -0.08}, "principal_values_in_HSE06_MHz": [-4.96, -4.52, -4.22], "axis_of_b_in_HSE06": "0.61 0.61 -0.50", "quadrupole_coupling_eQVzz/h_MHz": {"HSE06": 8.44, "DD-PBE0": 8.45, "r²SCAN": 7.79, "PBEsol": 7.0}, "η_in_HSE06": 0.1}, {"nucleus": "¹⁷O", "count": 1, "role": "the one with the most spin in HSE06", "place_Å": "-1.06 -1.05 -1.72", "neighbours": "2 Sn at 2.13 to 2.16 Å and 1 Zn at 2.28 Å", "spin_on_each_atom": {"HSE06": 0.918, "DD-PBE0": 0.916, "r²SCAN": 0.765, "PBEsol": 0.503}, "spin_in_its_sphere_in_HSE06": {"s": 0.013, "p": 0.724}, "isotropic_a_MHz": {"HSE06": -50.7, "DD-PBE0": -50.4, "r²SCAN": -90.6, "PBEsol": -18.4}, "core's_part_of_a_in_HSE06_MHz": 114, "axial_b_MHz": {"HSE06": -133, "DD-PBE0": -133, "r²SCAN": -112, "PBEsol": -71.4}, "principal_values_in_HSE06_MHz": [-317, 83.4, 81.3], "axis_of_b_in_HSE06": "0.71 -0.71 0.00", "quadrupole_coupling_eQVzz/h_MHz": {"HSE06": -14.0, "DD-PBE0": -14.0, "r²SCAN": -10.6, "PBEsol": -4.33}, "η_in_HSE06": 0.39}, {"nucleus": "¹¹⁹Sn", "count": 1, "place_Å": "-2.57 -2.56 -1.67", "from_the_nearest_atom_with_the_most_spin_Å": 2.13, "neighbours": "6 O at 2.00 to 2.13 Å", "spin_on_each_atom": {"HSE06": -0.006, "DD-PBE0": -0.006, "r²SCAN": -0.007, "PBEsol": -0.005}, "spin_in_its_sphere_in_HSE06": {"s": -0.004, "p": -0.007, "d": -0.002, "f": 0.001}, "isotropic_a_MHz": {"HSE06": 144, "DD-PBE0": 143, "r²SCAN": 155, "PBEsol": 159}, "axial_b_MHz": {"HSE06": 5.55, "DD-PBE0": 5.48, "r²SCAN": 5.23, "PBEsol": 3.49}, "principal_values_in_HSE06_MHz": [155, 140, 137], "axis_of_b_in_HSE06": "0.71 0.71 -0.05"}, {"nucleus": "¹¹⁹Sn", "count": 1, "place_Å": "-0.02 -0.02 -3.30", "from_the_nearest_atom_with_the_most_spin_Å": 2.16, "neighbours": "6 O at 1.99 to 2.16 Å", "spin_on_each_atom": {"HSE06": -0.006, "DD-PBE0": -0.006, "r²SCAN": -0.007, "PBEsol": -0.006}, "spin_in_its_sphere_in_HSE06": {"s": -0.003, "p": -0.007, "d": -0.002, "f": 0.001}, "isotropic_a_MHz": {"HSE06": 115, "DD-PBE0": 115, "r²SCAN": 129, "PBEsol": 152}, "axial_b_MHz": {"HSE06": 6.22, "DD-PBE0": 6.16, "r²SCAN": 5.79, "PBEsol": 3.93}, "principal_values_in_HSE06_MHz": [127, 111, 106], "axis_of_b_in_HSE06": "-0.58 -0.58 0.58"}, {"nucleus": "¹¹⁹Sn", "count": 1, "place_Å": "2.26 2.26 -1.68", "from_the_nearest_atom_with_the_most_spin_Å": 4.69, "neighbours": "6 O at 2.01 to 2.08 Å", "spin_on_each_atom": {"HSE06": 0.0, "DD-PBE0": 0.0, "r²SCAN": -0.001, "PBEsol": -0.001}, "isotropic_a_MHz": {"HSE06": 16.0, "DD-PBE0": 15.9, "r²SCAN": 26.4, "PBEsol": 35.4}, "axial_b_MHz": {"HSE06": 0.36, "DD-PBE0": 0.36, "r²SCAN": 0.45, "PBEsol": 0.44}, "principal_values_in_HSE06_MHz": [16.7, 15.6, 15.6], "axis_of_b_in_HSE06": "0.71 0.71 0.00"}, {"nucleus": "¹¹⁹Sn", "count": 2, "place_Å": "2.24 -2.45 1.50", "from_the_nearest_atom_with_the_most_spin_Å": 4.82, "neighbours": "6 O at 2.02 to 2.09 Å", "spin_on_each_atom": {"HSE06": 0.0, "DD-PBE0": 0.0, "r²SCAN": 0.0, "PBEsol": -0.001}, "isotropic_a_MHz": {"HSE06": 13.2, "DD-PBE0": 13.0, "r²SCAN": 31.0, "PBEsol": 34.8}, "axial_b_MHz": {"HSE06": -0.84, "DD-PBE0": -0.86, "r²SCAN": -0.59, "PBEsol": -0.22}, "principal_values_in_HSE06_MHz": [14.1, 14.1, 11.5], "axis_of_b_in_HSE06": "0.48 -0.48 0.73"}, {"nucleus": "¹¹⁹Sn", "count": 2, "place_Å": "2.27 -2.49 -4.87", "from_the_nearest_atom_with_the_most_spin_Å": 4.8, "neighbours": "6 O at 2.06 to 2.07 Å", "spin_on_each_atom": {"HSE06": 0.0, "DD-PBE0": 0.0, "r²SCAN": 0.0, "PBEsol": 0.0}, "isotropic_a_MHz": {"HSE06": 12.4, "DD-PBE0": 12.3, "r²SCAN": 22.1, "PBEsol": 22.2}, "axial_b_MHz": {"HSE06": -0.77, "DD-PBE0": -0.78, "r²SCAN": -0.52, "PBEsol": -0.19}, "principal_values_in_HSE06_MHz": [13.2, 13.1, 10.9], "axis_of_b_in_HSE06": "-0.55 0.47 0.69"}, {"nucleus": "¹¹⁹Sn", "count": 1, "place_Å": "-2.47 -2.46 -4.87", "from_the_nearest_atom_with_the_most_spin_Å": 3.72, "neighbours": "6 O at 2.06 to 2.07 Å", "spin_on_each_atom": {"HSE06": 0.0, "DD-PBE0": 0.0, "r²SCAN": -0.001, "PBEsol": -0.001}, "isotropic_a_MHz": {"HSE06": 8.45, "DD-PBE0": 8.46, "r²SCAN": 15.1, "PBEsol": 18.4}, "axial_b_MHz": {"HSE06": -0.46, "DD-PBE0": -0.46, "r²SCAN": -0.41, "PBEsol": -0.28}, "principal_values_in_HSE06_MHz": [9.09, 8.73, 7.53], "axis_of_b_in_HSE06": "0.44 0.44 0.78"}], "agreement_between_methods": {"about": "Each is against HSE06. The overlap is 1 − Σ|s − s′|/Σ(|s| + |s′|) over all atoms, and is 1 where their spins are the same. The counts and the mean are over the shells above that have a principal value of 5 MHz or more in HSE06, and the mean is of the changes' sizes, in the principal value whose axis lies nearest to that of HSE06's largest. DD-PBE0 has nearly HSE06's share of exact exchange in this host, so their agreement is little test.", "DD-PBE0": {"overlap_of_the_atoms'_spins": 1.0, "shells_with_the_same_sign_of_a": "7 of 7", "same_strongest_shell": true, "mean_change_in_the_largest_principal_value_percent": 1}, "r²SCAN": {"overlap_of_the_atoms'_spins": 0.84, "shells_with_the_same_sign_of_a": "7 of 7", "same_strongest_shell": true, "mean_change_in_the_largest_principal_value_percent": 50}, "PBEsol": {"overlap_of_the_atoms'_spins": 0.59, "shells_with_the_same_sign_of_a": "7 of 7", "same_strongest_shell": false, "mean_change_in_the_largest_principal_value_percent": 75}}, "host_crystal": {"space_group": "P4_2/mnm", "primitive_cell_Å": ["0.0000 0.0000 3.2007", "4.7596 0.0000 0.0000", "0.0000 4.7596 0.0000"], "supercell_matrix": [[-2, 2, -1], [2, -1, -2], [-2, -2, 1]], "nearest_image_Å": 12.4}, "run_times": ["a rough start in PBEsol or PBEsol+U, an HSE06 relaxation, and the couplings in HSE06 and then in the three other methods, in VASP (120 atoms): 4,981 s on 16 vCPUs (Intel Xeon)."]}